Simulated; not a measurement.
{"formula": "Cr2Mn4Ga3C3", "space_group": "C2/c", "property": "relaxed structure and formation energy", "method": {"name": "r²SCAN", "program": "dft", "known_error": "On magnetic metals in our tests, it missed measured formation enthalpies by 0.08 eV per atom and volumes by 2% on average. Its competing phases and elements may have used any of our builds. Put on one zero, their energies agreed within 0.13 meV per atom in nine of ten, but about one magnetic run in fifty ended in another state."}, "notes": ["A learned potential took the relaxation's first steps, and DFT finished it. No distortion of lower symmetry was looked for, except any that an order of spins or orbitals brings, so the crystal may be unstable against one.", "The hull is built from a list of measured and predicted phases of these elements, in the same method. Most of those were relaxed by a learned potential and then loosely by DFT, which in a few left the potential's cell as it was.", "In our tests the cohesive energies of 22 transition metals missed by 0.4 eV per atom on average, and a compound carries its elements' errors in proportion.", "The states at the Fermi level are averaged over about 0.1 eV.", "A label such as Mn1 counts that element's sites, in the structure's order.", "Our list of phases has no other structure of this formula, so none was compared.", "r²SCAN puts the magnetic metals Cr, Fe and Co too low in energy beside many of their compounds, so one that has been made can seem unstable, most of all where that element is among its competing phases. In our tests, the formation energies of CoSb, Co₂P, Zr₂Co, HfCo₂, FeGe, FeSi and Cr₃Si lay about 0.1 to 0.2 eV per atom above measured ones, but those of Pt's alloys with Cr or Fe (CrPt₃, FePt, FePt₃ and Fe₃Pt) lay about as far below.", "r²SCAN can give a metal moments that are too large, or that the real one lacks, and can choose the wrong order."], "structure": {"cell": {"a": 8.794, "b": 5.076, "c": 12.958, "beta": 103.15}, "sites": [["Cr", "8f", 0.0567, 0.0845, 0.9168], ["Mn", "8f", 0.112, 0.4192, 0.0861], ["Mn", "8f", 0.2201, 0.4148, 0.4138], ["Ga", "4e", 0, 0.5824, 0.25], ["Ga", "8f", 0.1675, 0.0839, 0.2502], ["C", "4c", 0.25, 0.25, 0], ["C", "8f", 0.0824, 0.2473, 0.5]], "relaxed_in": "r²SCAN", "before_relaxation": {"source": "a calculated one from the Open Quantum Materials Database", "space_group": "C2/c", "cell": {"a": 8.688, "b": 5.014, "c": 12.741, "beta": 103.19}, "sites": [["Cr", "8f", 0.0568, 0.0841, 0.9181], ["Mn", "8f", 0.1118, 0.417, 0.0865], ["Mn", "8f", 0.2208, 0.4158, 0.4135], ["Ga", "4e", 0, 0.5874, 0.25], ["Ga", "8f", 0.1645, 0.0811, 0.2502], ["C", "4c", 0.25, 0.25, 0], ["C", "8f", 0.0838, 0.2512, 0.5001]]}}, "values": {"formation_energy_eV_per_atom": -0.16, "energy_above_hull_meV_per_atom": 0, "cohesive_energy_eV_per_atom": 4.43, "band_gap_eV": 0.0, "states_at_fermi_level_per_eV_per_atom": 0.31, "unenhanced_sommerfeld_coefficient_mJ_per_K2_per_mol_of_atoms": 0.72, "density_g_per_cm3": 6.71, "volume_Å3_per_atom": 11.73, "magnetic_order": "antiferromagnetic", "kind_of_order_is_decided_in_this_method": true, "net_moment_μB_per_formula_unit": 0.0, "dimensions_of_bonding": 3, "is_polar": false, "nearest_neighbours_Å": {"Cr–C": 1.98, "Mn–C": 2.01, "Mn–Ga": 2.66}, "neighbours": {"Cr": "3 C (2 at 1.98 and 1 at 1.99 Å), 3 Ga (2 at 2.70 and 1 at 2.71 Å), 1 Cr at 2.71 Å and 8 Mn (2 at 2.73, 4 at 2.92 and 2 at 2.95 Å)", "Mn1 and Mn2": "3 C at 2.01 to 2.02 Å, 3 Ga at 2.66 to 2.68 Å, 4 Cr at 2.73 to 2.95 Å and 5 Mn at 2.74 to 2.96 Å", "Ga1 and Ga2": "4 Mn at 2.66 to 2.68 Å, 2 Cr at 2.70 to 2.71 Å and 6 Ga at 2.92 to 2.94 Å [anticuboctahedron]", "C1": "2 Cr at 1.98 Å and 4 Mn at 2.02 Å [CCr₂Mn₄ octahedron, angles 86 to 94°]", "C2": "2 Cr at 1.98 and 1.99 Å and 4 Mn (3 at 2.01 and 1 at 2.02 Å) [CCr₂Mn₄ octahedron, angles 86 to 95°]"}, "lowest_mixture_of_other_formulas": [{"formula": "Mn2GaC", "space_group": "P6_3/mmc", "share_of_atoms": 0.667, "formation_energy_eV_per_atom": -0.173, "structure_is_by_analogy": true}, {"formula": "Cr2GaC", "space_group": "P6_3/mmc", "share_of_atoms": 0.333, "formation_energy_eV_per_atom": -0.105, "structure_is_from": "the Materials Project"}], "energy_above_that_mixture_meV_per_atom": -9}, "notes_on_the_results": {"notes": ["Through its 3 C, Cr shares edges with 1 Cr and 2 Mn, and corners with 1 Cr (Cr–C–Cr 180°) and 8 Mn. Through its 3 C, each Mn shares edges with 1 Cr and 2 Mn, and corners with 4 Cr and 5 Mn (Mn–C–Mn 93 to 180°). That count leaves out Ga.", "The formation energy is relative to antiferromagnetic bcc Cr, antiferromagnetic δ-Mn (lower in r²SCAN than its usual form), α-Ga and graphite."]}, "run_times": {"relaxation_and_ground_state": ["The learned potential PET-OMat, first guess at the structure, which DFT may not use (24 atoms): 13 s on 4 vCPUs (AMD EPYC).", "r²SCAN single point (24 atoms, 36 k-points, spin-polarised): 40 s on 4 vCPUs (Intel Xeon).", "r²SCAN single point, 80 runs: from 13 s (24 atoms, 192 k-points, light settings) to 3.0 min (24 atoms, 192 k-points, spin-polarised, light settings) on 16 vCPUs, summing to 79 min.", "r²SCAN relaxation, 5 runs (spin-polarised): from 49 s (24 atoms, 192 k-points, 6 steps) to 9.2 min (24 atoms, 160 k-points, 13 steps) on 16 vCPUs, summing to 16 min.", "r²SCAN single point, with its SCF unconverged (24 atoms, 192 k-points, spin-polarised, light settings): 41 min on 16 vCPUs (Intel Xeon).", "r²SCAN single point (24 atoms, 192 k-points, spin-polarised, light settings): 12 min on 32 vCPUs (Intel Xeon).", "r²SCAN single point with band energies (24 atoms, 300 k-points, bands at 431 k-points, spin-polarised): 1.9 min on 16 vCPUs (AMD EPYC).", "Together these used 43 vCPU-hours."]}}